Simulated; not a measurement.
{"formula": "Bi25O38", "space_group": "P1", "property": "band gap and magnetic moments under pressure", "method": {"name": "r²SCAN, from cells of slightly less and more volume with the shape and atoms relaxed, at 0 K", "program": "dft", "known_error": "In our tests of r²SCAN on nine mostly stiff crystals without moments, the gap's dE/d ln V was on average 1.0 eV from the measured one and its dE/dP 7 meV per GPa, though a soft crystal's error per GPa can be many times that, and those tests say nothing of a magnet's slopes."}, "notes": ["The slopes leave out spin–orbit coupling, which can change them.", "The remaining notes are on the crystal's structure and ground state.", "r²SCAN can choose the wrong magnetic order, or give one to a crystal that really has none."], "caution": "Some of these results are doubtful; see the notes after them.", "structure": {"cell": {"a": 8.902, "b": 9.011, "c": 14.571, "alpha": 90.74, "beta": 90.1, "gamma": 109.8}, "sites": [["Bi", "1a", 0, 0, 0], ["Bi", "1a", 0.0061, 0.3304, 0.1839], ["Bi", "1a", 0.0591, 0.9629, 0.2664], ["Bi", "1a", 0.0736, 0.6323, 0.568], ["Bi", "1a", 0.1363, 0.1892, 0.67], ["Bi", "1a", 0.1757, 0.547, 0.8138], ["Bi", "1a", 0.2398, 0.7655, 0.0917], ["Bi", "1a", 0.2858, 0.6655, 0.3359], ["Bi", "1a", 0.3276, 0.051, 0.4777], ["Bi", "1a", 0.3306, 0.3842, 0.0107], ["Bi", "1a", 0.3471, 0.0391, 0.8435], ["Bi", "1a", 0.4051, 0.3031, 0.2663], ["Bi", "1a", 0.4878, 0.8325, 0.6549], ["Bi", "1a", 0.5143, 0.5112, 0.4992], ["Bi", "1a", 0.5447, 0.4557, 0.7516], ["Bi", "1a", 0.5759, 0.7869, 0.9202], ["Bi", "1a", 0.5853, 0.1444, 0.0716], ["Bi", "1a", 0.6352, 0.6966, 0.1583], ["Bi", "1a", 0.6456, 0.0324, 0.3164], ["Bi", "1a", 0.7399, 0.2453, 0.5909], ["Bi", "1a", 0.8064, 0.1997, 0.8385], ["Bi", "1a", 0.8376, 0.5518, 0.3335], ["Bi", "1a", 0.8511, 0.5382, 0.993], ["Bi", "1a", 0.8577, 0.9008, 0.5008], ["Bi", "1a", 0.91, 0.7902, 0.7655], ["O", "1a", 0.0134, 0.8365, 0.5868], ["O", "1a", 0.0238, 0.8535, 0.1022], ["O", "1a", 0.0296, 0.3423, 0.7243], ["O", "1a", 0.0615, 0.0253, 0.7761], ["O", "1a", 0.0683, 0.6394, 0.4125], ["O", "1a", 0.0808, 0.0175, 0.4158], ["O", "1a", 0.0861, 0.5551, 0.0357], ["O", "1a", 0.1232, 0.706, 0.7292], ["O", "1a", 0.1472, 0.6999, 0.2279], ["O", "1a", 0.1484, 0.2354, 0.1075], ["O", "1a", 0.2098, 0.4122, 0.2855], ["O", "1a", 0.26, 0.0832, 0.9689], ["O", "1a", 0.3131, 0.7541, 0.5444], ["O", "1a", 0.338, 0.2766, 0.7883], ["O", "1a", 0.3411, 0.7904, 0.9041], ["O", "1a", 0.3798, 0.9574, 0.3559], ["O", "1a", 0.382, 0.5825, 0.7183], ["O", "1a", 0.3986, 0.6015, 0.0966], ["O", "1a", 0.4517, 0.2781, 0.413], ["O", "1a", 0.5119, 0.3484, 0.0886], ["O", "1a", 0.5258, 0.3595, 0.603], ["O", "1a", 0.5327, 0.8428, 0.2269], ["O", "1a", 0.5525, 0.5476, 0.9077], ["O", "1a", 0.5705, 0.5284, 0.2854], ["O", "1a", 0.5758, 0.0382, 0.5413], ["O", "1a", 0.5781, 0.1512, 0.9104], ["O", "1a", 0.6264, 0.206, 0.2311], ["O", "1a", 0.6399, 0.7296, 0.5943], ["O", "1a", 0.6611, 0.2072, 0.7265], ["O", "1a", 0.6992, 0.8901, 0.8006], ["O", "1a", 0.7029, 0.8932, 0.0439], ["O", "1a", 0.7575, 0.5686, 0.4668], ["O", "1a", 0.8179, 0.2875, 0.0458], ["O", "1a", 0.8465, 0.7797, 0.2976], ["O", "1a", 0.8778, 0.4558, 0.8616], ["O", "1a", 0.899, 0.0941, 0.2399], ["O", "1a", 0.8967, 0.0908, 0.5996], ["O", "1a", 0.9534, 0.7849, 0.9105]], "relaxed_in": "r²SCAN", "starting_structure": "a calculated one from the Materials Project"}, "values": {"gap_slope_with_pressure_meV_per_GPa": -15.6, "gap_slope_with_log_volume_eV": 0.63, "least_direct_gap_slope_with_log_volume_eV": null, "log_moment_slope_with_log_volume": null, "hydrostatic_bulk_modulus_GPa": 40.4}, "ground_state": {"method": "r²SCAN", "program": "dft", "energy_above_hull_meV_per_atom": 29, "band_gap_eV": 0.8, "band_gap_with_spin_orbit_eV": 0.78, "magnetic_order": "ferromagnetic", "kind_of_order_is_decided_in_this_method": false}, "notes_on_the_results": {"notes": ["With 2% less and more volume (steps of 0.02 in ln V), and the shape and atoms relaxed, in the same magnetic order, the pressure changes by +0.88 and −0.73 GPa, which is a bulk modulus of 40.4 GPa. Each 1% of volume changes a by 0.29%, b by 0.39% and c by 0.34%, and the angles too.", "The r²SCAN gap changes by −12 meV when squeezed and by +13 meV when stretched, so dE/d ln V is 0.63 eV and dE/dP is −15.6 meV per GPa.", "The least direct gap is given no slope, since the cell folds the bands of a smaller one.", "The moments are too weak for a slope, at 0.019 μB per atom. From the squeezed cell to the stretched one, the integral of the spin density's size is 0.019, 0.019 and 0.019 μB per atom.", "A slope of under 1 eV in the volume is within the method's error, so even its sign is unsure.", "The remaining notes are on the crystal's structure and ground state.", "The magnetic order is undecided, since the lowest states are too close to rank with confidence.", "Where a spin is spread over several atoms, as here, the gap in r²SCAN was typically about half of HSE06's in our tests."]}, "run_times": {"this_property": ["r²SCAN relaxation in a fixed cell, 9 runs (63 atoms, 48 k-points, spin-polarised): from 14 min (5 steps) to 29 min (8 steps) on 16 vCPUs, summing to 3.1 h.", "r²SCAN single point with band energies, 3 runs (63 atoms, 48 k-points, spin-polarised): from 5.2 min to 9.2 min (both of those: bands at 41 k-points) on 16 vCPUs (Intel Xeon), summing to 22 min.", "Together these used 55 vCPU-hours."]}}